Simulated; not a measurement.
{"formula": "ZnMnCr2O6", "space_group": "R3", "property": "orbital make-up of the electronic states", "method": {"name": "r²SCAN+U (U = 1.7 eV on Mn and 1 eV on Cr), with Löwdin's projections of the states", "program": "our DFT code", "known_error": "In our tests on eleven compounds of Cr to Ni, VASP's U, which acts on other orbitals than our DFT code's, gave the d states 1 to 9 points more of the valence edge, in one made the lowest empty state another band's, and moved the d states' centre up by up to 0.4 eV and the anion's p down by up to 0.6 in the five where those were compared, while another choice of orbitals often changes a share by 10 to 60% of itself."}, "notes": ["Our DFT code projects the states on free atoms' orbitals, made orthogonal by Löwdin's method, and our own script averages over energy, so counts and shares are approximate.", "A shell's centre is the mean energy of the middle 80% of its filled states, over all its element's atoms, and its marks are the means around their 10% and 90% points. Its count includes its share of the bonds, so a formally empty shell has one too.", "What a shell has below the lowest energy that is counted, as in the 2s bands of N, O and F, is left out, so its count can be short.", "In our tests against measurement (in arXiv:1505.05245 and arXiv:2007.11150), r²SCAN put the d states of Zn and Cd 1.6 to 3.2 eV too high.", "Energies are from the valence-band top, and states are counted down to −12 eV, or −17 for Zn 3d. A shell may have gaps between its marks, so its centre is a mean and needn't be a level. Weight in a distant band can pull a mark far out, and the centre too.", "The U lowers the filled states of the shell that it acts on and raises the empty ones, so these figures depend on its size.", "The shares of the highest filled and the lowest empty state are means over any states that are degenerate with them. Those within 0.3 eV can differ, since a flatter band nearby can outweigh that state.", "The rest of the states lies in shells that aren't named, such as most elements' outer s, or in no orbital, as between the atoms. Most metals' empty p shells aren't projected on, so their neighbours' counts and shares take in part of that weight.", "The remaining notes are on the crystal's structure and ground state.", "In our tests on oxides, the gap in r²SCAN with a U missed measured ones by 0.5 eV on average, and was about as often too wide as too narrow.", "r²SCAN+U can choose the wrong magnetic order, or give one to a crystal that really has none."], "structure": {"cell": {"a": 4.999, "c": 13.525}, "sites": [["Zn", "3a", 0, 0, 0], ["Mn", "3a", 0, 0, 0.4803], ["Cr", "3a", 0, 0, 0.2822], ["Cr", "3a", 0, 0, 0.7903], ["O", "9b", 0.0161, 0.2998, 0.3861], ["O", "9b", 0.0205, 0.674, 0.5468]], "relaxed_in": "r²SCAN+U (U = 1.7 eV on Mn and 1 eV on Cr)", "starting_structure": "a calculated one from the Alexandria database"}, "values": {"filled_shells": {"Zn 3d": {"electrons_per_atom": 9.9, "centre_eV": -5.1, "lower_mark_eV": -6.3, "upper_mark_eV": -2.9}, "Mn 3d": {"electrons_per_atom": 4.8, "centre_eV": -4.5, "lower_mark_eV": -6.7, "upper_mark_eV": -2.0}, "Cr 3d": {"electrons_per_atom": 4.1, "centre_eV": -2.31, "lower_mark_eV": -5.7, "upper_mark_eV": -0.2}, "O 2p": {"electrons_per_atom": 5.0, "centre_eV": -3.69, "lower_mark_eV": -6.3, "upper_mark_eV": -1.3}}, "shares_within_0.3_eV_of_the_valence_band_top_percent": {"Cr 3d": 53, "O 2p": 39, "Mn 3d": 2, "Zn 3d": 1, "the rest": 5}, "shares_within_0.3_eV_of_the_conduction_band_bottom_percent": {"Mn 3d": 43, "O 2p": 38, "Cr 3d": 9, "the rest": 9}, "shares_of_the_highest_filled_state_percent": {"Cr 3d": 51, "O 2p": 42, "Mn 3d": 2, "Zn 3d": 1, "the rest": 4}, "shares_of_the_lowest_empty_state_percent": {"Mn 3d": 41, "O 2p": 34, "Cr 3d": 13, "the rest": 12}, "other_spins_edge_below_the_valence_band_top_eV": 1.13, "other_spins_edge_above_the_conduction_band_bottom_eV": 0.89, "top_and_bottom_have_opposite_spins": false}, "ground_state": {"method": "r²SCAN+U", "program": "our DFT code", "energy_above_hull_meV_per_atom": 48, "magnetic_order": "ferromagnetic"}, "run_times": {"this_property": ["Our DFT code, r²SCAN+U single point with density of states (10 atoms, 6×6×6 k-mesh, 14×14×14 k-mesh for the density of states, spin-polarised): 57 s on 16 vCPUs (AMD EPYC)."]}}